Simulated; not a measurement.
{"formula": "SrPbMnCl6", "space_group": "P-31c", "property": "electric field gradients and quadrupole couplings", "method": {"name": "r²SCAN+U+rVV10 (U = 1.7 eV on Mn)", "program": "dft", "known_error": "In our tests on 74 crystals, none a known magnet or with a U, 83 quadrupole couplings lay typically 10% from the measured ones, but small ones can be far off, and in four salts with nearly degenerate d orbitals Fe's Mössbauer splittings were mostly 1.6 to 3 times too large."}, "notes": ["The gradients are for atoms at rest. Vzz is the tensor's principal value of largest size. A coupling is the size of eQVzz/h, for the isotope's tabulated quadrupole moment Q (Stone, IAEA, INDC(NDS)-0833, 2021).", "Spin–orbit coupling is left out, which can move the gradients at and beside Pb. In our tests it moved some heavy elements' by next to nothing, and Bi's in Bi₂Se₃ by over half.", "We haven't compared a gradient at Pb with measurement, so the known error doesn't cover it.", "The gradients are those of the magnetic state, whose order, uneven filling of the orbitals or slight distortion can give a site a gradient or an asymmetry that the structure's symmetry forbids. Where it makes a site's atoms differ, the largest is given. An NQR line leaves out the hyperfine field of that order, which would split it.", "The remaining notes are on the crystal's structure and ground state.", "In our tests on five chlorides and bromides, the gap in r²SCAN with a U was up to 1.5 eV too narrow.", "With spin–orbit coupling a gap in r²SCAN+U+rVV10 is usually too narrow, so it needn't be nearer the real one than the gap without.", "r²SCAN+U+rVV10 can choose the wrong magnetic order, or give one to a crystal that really has none."], "values": {"sites": {"Sr": {"Vzz_1e21_V_per_m2": 2.91, "asymmetry": 0.0, "isotope": "87Sr", "quadrupole_coupling_size_MHz": 21.4, "highest_NQR_line_MHz": 3.57}, "Pb": {"Vzz_1e21_V_per_m2": 2.91, "asymmetry": 0.0}, "Mn": {"Vzz_1e21_V_per_m2": -0.069, "asymmetry": 0.0, "isotope": "55Mn", "quadrupole_coupling_size_MHz": 0.547, "highest_NQR_line_MHz": 0.164}, "Cl": {"Vzz_1e21_V_per_m2": 7.51, "asymmetry": 0.75, "Vzz_axis": "at 25° to its shortest bond (to Mn)", "isotope": "35Cl", "quadrupole_coupling_size_MHz": 14.8, "highest_NQR_line_MHz": 8.08}}}, "structure": {"cell": {"a": 6.98, "c": 12.044}, "sites": [["Sr", "2c", "1/3", "2/3", 0.25], ["Pb", "2b", 0, 0, 0], ["Mn", "2d", "2/3", "1/3", 0.25], ["Cl", "12i", 0.0364, 0.368, 0.628]], "relaxed_in": "r²SCAN+U+rVV10 (U = 1.7 eV on Mn)", "starting_structure": "a calculated one from the Alexandria database"}, "ground_state": {"method": "r²SCAN+U+rVV10", "program": "dft", "energy_above_hull_meV_per_atom": 62, "magnetic_order": "antiferromagnetic"}, "notes_on_the_results": {"notes": ["By Löwdin's projections, Cl's p orbital along the axis of Vzz holds 1.77 electrons, and the two across it 1.89 each on average. These counts move charge from anions to cations, so they compare only between sites with like neighbours, and to about 0.03 electron. In our tests an imbalance of under 0.2 electron followed the gradient poorly."]}, "run_times": {"this_property": ["r²SCAN+U+rVV10 single point with electric field gradients (18 atoms, 75 k-points, spin-polarised): 56 s on 16 vCPUs (Intel Xeon).", "r²SCAN+U+rVV10 single point (18 atoms, 75 k-points, spin-polarised): 73 s on 16 vCPUs (Intel Xeon).", "Together these used 34 vCPU-minutes."]}}